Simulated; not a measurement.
{"step": "MoO2I* → MoOI* + O*", "face": "Mo₃Si(110)", "about": "Part of a network of reactions for the thermal atomic layer deposition of Mo3Si on itself. The slab was cut from the crystal at rev-vdW-DF2's lattice (a = 4.891 Å), and is 6.7 Å thick, with its lowest 44% of atoms held and Si outermost. In rev-vdW-DF2 it had the lowest surface energy of 15 endings of 5 low-index faces that aren't polar, each in its smallest cell, at chemical potentials midway between those of the film's equilibria with its two neighbouring solids. In rev-vdW-DF2's tests of this slab with Cl, CO and an adatom, a finer k-mesh than the energies' moved an energy of adsorption by up to 0.008 eV (0.5%), a wider cell (where the site was the same) by 0.005 eV (0.3%), and more held layers by 0.05 eV (3.1%), where the percentages are of those energies' mean size.", "method": "Plane-wave PAW DFT in our DFT code. rev-vdW-DF2 made the structures and vibrations, from starts that learned potentials proposed, and r²SCAN+rVV10, optB88-vdW and RPBE are single points on those structures. optB88-vdW is close kin to rev-vdW-DF2, so their agreement shows little, and RPBE has no dispersion, so it binds large fragments too weakly. A star marks what is adsorbed. Each fragment is alone in its cell on a clean face, where a film that grows is crowded and rough. Energies are electronic, with no zero-point energy unless they say so. The slab is Mo48Si24, with its lowest 32 atoms held, in a cell of 1.35 nm² by 22.5 Å, with a dipole correction. Its k-mesh is 2×2 shifted for structures and 3×3 shifted for energies, which are extrapolated from a Gaussian smearing of 0.2 eV. Each energy had a search for lower electronic states. rev-vdW-DF2's also tested for a magnet, and the other methods have spin only where it found one. Wavenumbers are with the slab held still, so by the reduced mass the stretch of a bond to one of its atoms is too low, by up to about half where that atom is much the lighter. Reactants and products are each at their lowest found, and apart, from runs that aren't among those timed here. Atoms count as bonded within 1.22 times the sum of their covalent radii plus 0.1 Å, and hollows of different stacking aren't told apart.", "search": "The learned potential PET-MAD began 18 scans and 40 guesses with the bonds half made, and refined the lowest, which it also tried at 24 other places. Another learned potential climbed from 32 copies of the lowest tops. DFT tried 2 of the lowest paths, and a lower one may exist. Moves between sites and conformers are taken to be faster than the step. One calculator jumped between all these structures, which is the likely cause of any warning on its trajectory's energy.", "known_errors": ["Against 15 barriers of small molecules on Ru, Rh, Ir and NiAl, derived from measurements (three are those of functionals that match molecular beams, one of them RPBE), the mean absolute error was 0.41 eV (46% of the mean size) in rev-vdW-DF2, 0.50 (55%) in r²SCAN+rVV10, 0.35 (39%) in optB88-vdW and 0.16 (18%) in RPBE. On average rev-vdW-DF2 put the 7 from the gas 0.56 eV (77%) too low, the 5 splittings on the surface 0.29 eV (31%) too low and the 3 recombinations 0.28 eV (22%) too high. In rev-vdW-DF2, 29 differences between them of over 0.2 eV (0.87 on average) were 58% off, and 86% had the right sign. So rev-vdW-DF2 missed our pass mark (0.2 eV and 25%, with differences under 50% off and 85% right in sign). RPBE met it. Trends between faces are barely tested. No measured case had a halogen, a precursor or a large ligand, or was on Mo or a silicide.", "In all 26 whole reactions that were checked against tabulated enthalpies (of metal halides, carbonyls and RuO₄), all four methods put the way from the gaseous precursor to the film too far uphill, by a mean 1.6 to 1.9 eV a molecule (47% to 57% of the mean size). Their spread doesn't show this error, and how it's shared among the steps is unknown.", "A random 162 steps were searched again on PET-MAD alone, about three times as hard and from another seed. In rev-vdW-DF2 its top was over 0.1 eV lower (about 14% of a typical barrier) in 24, and that much higher in 11. Only 10 of the lower ones were converged saddles that lead to the products, and those were at most 0.5 eV lower.", "As a test of the program alone, VASP made r²SCAN+rVV10 single points on the same structures for 1099 steps of smaller fragments without spin. Its barriers differed from our DFT code's by a mean 0.004 eV (0.6% of their mean size), and by at most 0.03."], "outcome": "The top is a saddle that was converged on DFT's forces, with a negative curvature along its mode. DFT relaxations from its two sides gave the structures before and after it. Those could stop at 0.05 eV/Å, so either may be a shelf and no true minimum.", "top_above_the_reactants_eV": {"rev-vdW-DF2": 0.81, "r²SCAN+rVV10": 0.86, "optB88-vdW": 0.8, "RPBE": 0.95, "range": "0.15 eV, 18% of their mean size (0.06 eV without RPBE)"}, "reaction_energy_eV": {"rev-vdW-DF2": 0.22, "r²SCAN+rVV10": 0.27, "optB88-vdW": 0.22, "RPBE": 0.3, "range": "0.08 eV, 32% of their mean size (0.05 eV without RPBE)", "signs": "agree"}, "rates": {"about": "By transition-state theory, at kT/h over the highest in free energy of the top and the two sides, with no tunnelling, diffusion or count of equivalent paths. Where two fragments meet, a constant is per site, and is to be multiplied by both coverages. The adsorbate's atoms vibrate harmonically on a rigid slab, with imaginary modes and those under 50 cm⁻¹ raised to that, which understates the entropy of what is loosely bound.", "°C": [200, 300, 400], "forward": {"rev-vdW-DF2_zero_point_change_to_the_top_eV": -0.03, "rev-vdW-DF2_prefactor_over_the_top_at_300_°C_per_s": "7.8e+12", "log10_rate_constant_per_s": {"rev-vdW-DF2": [4.6, 6.0, 7.1], "r²SCAN+rVV10": [4.0, 5.6, 6.7], "optB88-vdW": [4.7, 6.1, 7.2], "RPBE": [3.1, 4.8, 6.0], "range": [1.6, 1.3, 1.2], "range_without_RPBE": [0.7, 0.5, 0.5]}}, "backward": {"rev-vdW-DF2_zero_point_change_to_the_top_eV": -0.01, "rev-vdW-DF2_prefactor_over_the_top_at_300_°C_per_s": "5.4e+12", "log10_rate_constant_per_s": {"rev-vdW-DF2": [6.6, 7.7, 8.4], "r²SCAN+rVV10": [6.5, 7.6, 8.4], "optB88-vdW": [6.7, 7.8, 8.5], "RPBE": [6.0, 7.2, 8.0], "range": [0.7, 0.6, 0.5], "range_without_RPBE": [0.2, 0.2, 0.1]}}}, "in_rev-vdW-DF2": {"apart": {"MoO2I*": "Mo to 3 Mo and 2 Si; I to 1 Mo and 1 Si; O to 1 Si; O to 1 Mo and 1 Si", "MoOI*": "Mo to 3 Mo and 2 Si; I to 1 Mo; O to 1 Mo and 1 Si", "O*": "O to 2 Mo and 1 Si"}, "along_the_path": {"before": {"eV_against_the_top_on_the_structures_mesh": -0.33, "parting_Mo1–O4_Å": 2.08, "bonded": "Mo to 3 Mo and 3 Si; I to 1 Mo; O to 1 Mo and 1 Si (×2)"}, "top": {"eV_against_the_top_on_the_structures_mesh": 0.0, "parting_Mo1–O4_Å": 2.49, "bonded": "Mo to 3 Mo and 2 Si; I to 1 Mo; O to 1 Mo and 1 Si (×2)"}, "after": {"eV_against_the_top_on_the_structures_mesh": -0.16, "parting_Mo1–O4_Å": 2.96, "bonded": "Mo to 3 Mo and 2 Si; I to 1 Mo; O to 1 Mo and 1 Si; O to 2 Mo and 1 Si"}}, "at_the_top": {"bonds_to_the_slab_Å": {"Mo1–Si(s)": [2.4, 2.7], "Mo1–Mo(s)": [2.58, 2.71, 2.97], "I2–Mo(s)": [3.03], "O3–Si(s)": [1.73], "O3–Mo(s)": [2.23], "O4–Si(s)": [1.7], "O4–Mo(s)": [2.12]}, "own_bonds_Å": {"Mo1–I2": 2.79, "Mo1–O3": 2.04, "Mo1–O4": 2.49}, "bader_charge_e": -2.39, "bader_charges_e": {"Mo1": 0.67, "I2": -0.38, "O3": -1.33, "O4": -1.34}, "work_function_eV": {"clean": 4.7, "with_it": 4.84}, "d_band_centre_of_the_bonded_atoms_when_clean_eV": -0.34, "largest_move_of_a_slab_atom_Å": 0.22, "wavenumbers_cm-1": "163i 46 57 82 138 184 206 255 361 415 525 592", "structure_Å": "Mo1 0.00 0.00 0.90; I2 -0.61 2.33 2.31; O3 0.50 -1.97 1.14; O4 -2.15 -1.24 1.04; Mo(s) -0.52 0.69 -1.53; Mo(s) 1.52 -0.69 -1.56; Mo(s) -0.99 -2.08 -0.52; Si(s) 1.71 1.48 0.09; Si(s) -2.57 0.10 0.08; Mo(s) -0.10 3.38 -0.49; Si(s) 1.51 -2.88 0.08"}}, "run_times": ["a search for a fragment's poses with the learned potential PET-MAD (76 atoms): 329 s on 16 vCPUs (AMD EPYC).", "a search for a step's saddles with the learned potential PET-MAD (76 atoms): 2,137 s on 16 vCPUs (Intel Xeon).", "rev-vdW-DF2 search for a saddle and its ends in our DFT code, with the learned potential PET-MAD choosing the steps (76 atoms): 1,951 s on 16 vCPUs (Intel Xeon).", "rev-vdW-DF2 relaxation of a slab in our DFT code (72 atoms): 31 s on 16 vCPUs (AMD EPYC).", "rev-vdW-DF2 single point on a slab in our DFT code, with a search for lower electronic states, 3 runs (72 to 76 atoms): 19 to 300 s each on 16 vCPUs (AMD EPYC, Intel Xeon).", "r²SCAN+rVV10 single point on a slab in our DFT code, with a search for lower electronic states, 2 runs (72 to 76 atoms): 95 to 383 s each on 16 vCPUs (AMD EPYC, Intel Xeon).", "optB88-vdW single point on a slab in our DFT code, with a search for lower electronic states, 2 runs (72 to 76 atoms): 30 to 210 s each on 16 vCPUs (AMD EPYC, Intel Xeon).", "RPBE single point on a slab in our DFT code, with a search for lower electronic states, 2 runs (72 to 76 atoms): 39 to 63 s each on 16 vCPUs (AMD EPYC, Intel Xeon).", "searches for saddles and their ends with a learned potential, and not DFT (76 atoms): 14 s on one shared H100.", "rev-vdW-DF2 force constants of an adsorbate by finite differences in our DFT code (76 atoms): 295 s on 16 vCPUs (AMD EPYC)."]}